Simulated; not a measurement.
{"formula": "CdCO3", "space_group": "R-3c", "property": "the elastic constants, and the bulk, shear and Young's moduli", "method": {"name": "small strains, starting from the crystal as relaxed in LDA", "program": "our DFT code", "run_in": "LDA", "as_run": ["Our DFT code strained the relaxed crystal, in LDA."], "by_quantity": ["bulk modulus: LDA, Hill's mean"], "in_general": "The cell is strained slightly along each independent direction, its atoms are relaxed, and the elastic constants are read from the stresses, in the ground state's own method and magnetic order. The moduli are Hill's means for a dense polycrystal at 0 K. They say how a perfect crystal gives at first, and nothing of when it yields or breaks. Our DFT code, VASP or ABINIT gives the forces and stresses, and our own scripts fit the constants to them. Outside our DFT code they also relax the atoms, and they correct VASP's stress for its cutoff."}, "notes": ["Our DFT code strained the relaxed crystal, in LDA."], "structure": {"cell": {"a": 4.9, "c": 15.74}, "sites": [["Cd", "6b", 0, 0, 0], ["C", "6a", 0, 0, 0.25], ["O", "18e", 0.2615, 0, 0.25]], "relaxed_in": "LDA", "starting_structure": "a measured one from the Crystallography Open Database"}, "values": {"bulk_modulus_in_GPa": 118, "shear_modulus_in_GPa": 38, "Young's_modulus_in_GPa": 103}, "notes_on_the_results": {"notes": ["Elastic constants in GPa (atoms relaxed under strains of about 1%, x along a and y in the plane of a and b): C₁₁ = 216, C₁₂ = 117, C₁₃ = 92.9, C₃₃ = 113, C₄₄ = 39.4, C₁₄ = 17.6.", "A polycrystal, by Hill's mean: bulk modulus 118 GPa, shear modulus 38.0 GPa, Young's modulus 103 GPa, Poisson's ratio 0.36."]}, "run_times": {"this_calculation": ["Our DFT code, LDA relaxation in a fixed cell for the elastic constants, 4 runs (10 atoms, 196 k-points): from 20 s to 23 s (both of those: 5 steps) on 4 vCPUs (AMD EPYC), summing to 87 s."]}}